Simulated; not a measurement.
{"formula": "Nd(OH)3", "space_group": "P6_3/m", "property": "lattice thermal conductivity", "of": {"temperature_K": 600}, "method": {"name": "the phonons' Boltzmann equation with three-phonon, four-phonon and isotope scattering, and wave-like tunnelling between branches, on forces from r²SCAN", "program": "Our DFT code, phono3py 4.13 and FourPhonon 1.3, with our own scripts for the force constants", "known_error": "In our tests near 300 K, some in PBEsol, crystals that were too anharmonic for this method or had imaginary modes came out at 0.3 to 4 times the measured value."}, "notes": ["The crystal is taken as perfectly ordered, and any mixing of its elements on one kind of site, as in a solid solution, would usually lower the conductivity, and greatly if their masses differ widely.", "Wavevectors q are in the reciprocal axes of the conventional cell.", "Our tests of these vibrations against measurement had no crystal with a partly filled 4f shell in the core.", "The remaining notes are on the crystal's structure and ground state.", "Nd is calculated as trivalent, with its 4f electrons held in the core, so their moment and levels are left out. Its PAW file is pslibrary's, regenerated with an added f projector that was set by agreement with VASP.", "The gap in r²SCAN is usually too narrow, but the 4f levels that are left out, above all Pr's and Tb's, can really lie inside a wide gap, and make the real one narrower still."], "caution": "Some of these results are doubtful; see the notes after them.", "values": {"conductivity_W_per_m_K": null}, "structure": {"cell": {"a": 6.446, "c": 3.727}, "sites": [["Nd", "2c", "1/3", "2/3", 0.25], ["O", "6h", 0.3926, 0.082, 0.25], ["H", "6h", 0.2752, 0.1326, 0.25]], "relaxed_in": "r²SCAN", "starting_structure": "a calculated one from the Materials Project"}, "ground_state": {"method": "r²SCAN", "program": "our DFT code", "energy_above_hull_meV_per_atom": 0, "magnetic_order_without_4f_moments": "none"}, "notes_on_the_results": {"notes": ["The conductivity isn't settled, since at 600 K the calculated widths of its phonons are on average 98.2% of their frequencies, counting none as over 100%, and we trust this perturbation theory only up to 8%. Without four-phonon scattering, whose calculated rates are unsure once they are so high, the mean width would be 12.4%. The fitted force constants give no imaginary phonon.", "The solution itself came to 1.31 W/(m K), as a mean over directions. That and the figures below may be far off, and count as no values. In our tests, crystals that were too anharmonic mostly came out at 0.4 to 0.9 times their measured conductivities, but CuI at 4 times. The force constants were fitted to the forces in 86 randomly displaced supercells, with Born charges found by perturbation theory in our DFT code with r²SCAN.", "By direction, the solution came to 1.89 W/(m K) in the plane of a and b, and 0.15 along c.", "The heat capacity is 3.43 MJ/(m³ K). In displacements as large as classical thermal motion's, the cubic forces are 27% of the harmonic ones. The strongest bonds set that figure, which says little of a loosely held atom. Over all the modes, most of which carry little heat, the phonons' widths are on average 98.2% of their frequencies, and would be 12.4% without four-phonon scattering. Four-phonon collisions make 85% of the scattering of those that carry the heat.", "Half of the heat is carried by phonons below 39 cm⁻¹, and nine tenths below 160, in a spectrum that reaches 3803 and whose widest gap runs from 767 to 3792. Half is carried by free paths of over 2.1 nm, in modes that hold 0.17% of the heat capacity. Half is carried by phonons that are faster than 2.7 km/s, and half by those that live longer than 0.76 ps. These medians follow whichever modes still carry the heat, so more scattering can raise them. Those figures are of the mean over directions. In the worst one, half of the heat is carried by modes that hold 0.62% of the heat capacity, and the carriers' velocities have a median component that way of 2.6 km/s, and their lifetimes a median of 0.03 ps. In the best, those are 0.06%, 2.3 km/s and 0.90 ps.", "By frequency, in steps of 25 cm⁻¹ from zero, the shares of the heat are 17, 40, 18, 5, 5, 4, 3, 1, 1 and 1%, with 5% above 250. By branch, counted from the lowest at each wavevector, the first 6 carry 1, 41, 40, 3, 5 and 3%, and the other 36 together 7%.", "These are the 8 modes with the largest shares of the heat on this mesh of 539 wavevectors, each with its number of equivalent wavevectors, its frequency, speed and lifetime, and their joint share: branch 3 at q = (1/7, 0, 0), ×6, 39 cm⁻¹, 4.4 km/s, 1.0 ps, 22.3%; branch 2 at q = (1/7, 0, 0), ×6, 21 cm⁻¹, 2.3 km/s, 2.8 ps, 16.7%; branch 2 at q = (1/7, 1/7, 0), ×6, 38 cm⁻¹, 2.7 km/s, 1.2 ps, 7.4%; branch 3 at q = (2/7, 0, 0), ×6, 74 cm⁻¹, 3.7 km/s, 0.49 ps, 5.3%; branch 2 at q = (1/7, 2/7, 0), ×6, 53 cm⁻¹, 2.7 km/s, 0.79 ps, 4.1%; branch 3 at q = (0, 0, 1/11), ×2, 47 cm⁻¹, 5.7 km/s, 0.28 ps, 3.6%; branch 3 at q = (1/7, 0, 1/11), ×12, 55 cm⁻¹, 4.7 km/s, 0.07 ps, 3.0%; branch 2 at q = (2/7, 1/7, 0), ×6, 56 cm⁻¹, 2.7 km/s, 0.57 ps, 2.9%. The modes nearest Γ also stand for the longer waves that the mesh misses, so their shares, and those of the lowest frequencies, depend on the mesh. The four-phonon rates are sampled at random, so the lifetime and share of a mode that is scattered mostly that way can be far off.", "It would be 94% higher without four-phonon scattering, the same with one isotope of each element, and the same by relaxation times. Tunnelling between modes gives 96% of it, or 1.3 W/(m K), which is left out of the shares of the heat above. In grains of 100 nm, whose walls scatter every phonon, it is 1.31 W/(m K), or 100% as much. Of the heat in those grains, tunnelling aside, half is carried below 44 cm⁻¹ and nine tenths below 161, and the lowest three branches carry 81%. With the bulk crystal's tunnelling, the conductivity within such a grain is 1.89 W/(m K) along a, 1.89 along b and 0.15 along c. Tunnelling isn't calculated again for the mean values without four-phonon scattering, with one isotope of each element and in grains, but is held at 1.3 W/(m K).", "By the fitted force constants, the lowest optical mode at Γ is 118 cm⁻¹, moving the atoms mostly along c, with 96% of its kinetic energy on Nd; and the lowest mode of the waves that double the cell, at M, is 48 cm⁻¹, moving the atoms mostly perpendicular to c, with 74% of its kinetic energy on Nd and 24% on O.", "At 600 K its phonons are strongly damped. Heat then also shifts their frequencies, which is left out, and can change the value by a third or more. The widths and the four-phonon share may be too high, and the conductivity too low, since the crystal has stiff bonds, with phonons up to 3803 cm⁻¹, and where such bonds swing, as in a molecular ion, this method can overstate four-phonon scattering. The 4f levels of Nd, which scatter phonons and hold heat in a real crystal, are left out. Hydrogen's zero-point motion is large, and its effect on the force constants is left out. In our test, r²SCAN gave LiH 1.5 times its measured conductivity, and NaH 3 times a pressed pellet's.", "A separate calculation of its harmonic spectrum, by frozen waves, found no imaginary mode at its own wavevectors.", "The remaining notes are on the crystal's structure and ground state.", "Learned potentials relaxed some other structures of this formula and put them higher, and DFT didn't calculate them, so one may still be lower."]}, "run_times": {"this_property": ["Drawing of randomly displaced supercells: 2 s on 4 vCPUs (AMD EPYC).", "Our DFT code, r²SCAN single point, 68 runs: from 9 s (42 atoms, 2×2×2 k-mesh) to 26 s (70 atoms, 4 k-points) on 4 vCPUs (AMD EPYC), summing to 17 min.", "Our DFT code, r²SCAN single point, 22 runs: from 8 s (42 atoms, 18 k-points) to 15 s (70 atoms, 2×2×2 k-mesh) on 16 vCPUs (AMD EPYC), summing to 4.3 min.", "Our DFT code, r²SCAN DFPT permittivity and Born charges with their ground state (14 atoms, 96 k-points, 96-point k-mesh for the field's response in a reduced basis, 360-point k-mesh for the sum of the electric susceptibility): 55 s on 16 vCPUs (AMD EPYC).", "phono3py and FourPhonon, phonon Boltzmann transport with three-phonon scattering and randomly sampled four-phonon processes, after a fit of force constants to given forces (14 atoms, 539 three-phonon q-points): 2.7 min on 16 vCPUs (Intel Xeon).", "Together these used 3.2 vCPU-hours."]}}